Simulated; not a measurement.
{"formula": "Ba2YCu3O7", "space_group": "Pmmm", "property": "surface energy and work function", "of": {"face": "(0 0 1)", "terminations": ["Ba, with O at 0.27 Å beneath it as cut", "Cu, with 2 O at 0.27 Å beneath it as cut"]}, "method": {"name": "r²SCAN on a slab", "program": "dft", "known_error": "In our r²SCAN tests on four faces of Fe and Ni, work functions were 0.25 to 1.0 eV too low, and Fe's mean surface energy matched measurement; other magnets' are untested."}, "notes": ["The slab was started in the crystal's magnetic order, and no other was tried at the face.", "The surface stress is rough: in our test on one face of a metal, it went from 0.8 to 1.9 N/m with the mesh and the thickness.", "The moments are sizes, for each element's outermost atoms, however deep those lie. Each is within a sphere whose radius is about 0.4 of its atom's shortest bond, so a change in that bond at the face changes the value by that alone.", "The cut breaks 27.1 Ba–O (2.97 to 2.99 Å) and 6.8 Cu–O (2.28 Å) bonds per nm², for the two new faces together.", "The slab's two sides differ, so its energy and stress are their means, and any pair of numbers is in the order of the terminations.", "The slab is bare and stoichiometric. A learned potential (PET-OMat) chose its cut and starting positions, from which r²SCAN relaxed it, with its middle held. A reconstruction may have been missed, and no other thickness was tried.", "The remaining notes are on the crystal's structure and ground state.", "Without a U, r²SCAN can turn an insulating oxide or halide with moments into a metal.", "r²SCAN can give a metal moments that are too large, or that the real one lacks, and can choose the wrong order."], "structure": {"cell": {"a": 3.82, "b": 3.868, "c": 11.638}, "sites": [["Ba", "2q", 0, 0, 0.318], ["Y", "1a", 0, 0, 0], ["Cu", "1h", 0.5, 0.5, 0.5], ["Cu", "2t", 0.5, 0.5, 0.1455], ["O", "1d", 0.5, 0, 0.5], ["O", "2r", 0, 0.5, 0.1222], ["O", "2s", 0.5, 0, 0.1223], ["O", "2t", 0.5, 0.5, 0.3411]], "relaxed_in": "r²SCAN", "starting_structure": "a measured one from the Crystallography Open Database", "slab": {"atoms": 26, "thickness_A": 11.6, "surface_cell": {"a": 5.44, "b": 5.44, "gamma": 90.7}}}, "values": {"mean_surface_energy_J_per_m2": 0.77, "work_function_eV": [1.91, 5.72], "mean_tensile_surface_stress_averaged_over_directions_N_per_m": 1.6, "outer_atoms_move_out_from_slab_middle_A": [{"Ba": -0.18}, {"Cu": 0.0}], "moment_within_spheres_of_topmost_atoms_μB": [{"Cu": 0.01}, {"Cu": 0.26}], "their_moment_within_spheres_in_the_crystal_μB": [{"Cu": 0.01}, {"Cu": 0.4}]}, "measured": ["Measured on YBa2Cu3O7 (Pmmm): work function 6.1 eV (approximate)."], "ground_state": {"method": "r²SCAN", "program": "dft", "energy_above_hull_meV_per_atom": 9, "magnetic_order": "antiferromagnetic"}, "run_times": {"this_property": ["The learned potential PET-OMat, first guess at the structure, which DFT may not use (26 atoms): 13 s on 4 vCPUs (AMD EPYC).", "The learned potential PET-OMat, screening and relaxations of candidate slabs, 4 runs: from 70 s (at most 96 atoms, 1 face) to 3.0 min (at most 140 atoms, 6 faces) on 16 vCPUs, summing to 7.0 min.", "r²SCAN relaxation in a fixed cell, 3 runs (spin-polarised, cell with vacuum): from 35 s (26 atoms, 49 k-points, 4 steps) to 6.0 min (78 atoms, 15 k-points, 7 steps) on 16 vCPUs (AMD EPYC), summing to 10 min.", "r²SCAN relaxation in a fixed cell (26 atoms, 49 k-points, spin-polarised, cell with vacuum, 4 steps): 3.8 min on 4 vCPUs (Intel Xeon Platinum 8175M).", "r²SCAN single point (26 atoms, 100 k-points, spin-polarised, cell with vacuum): 5 s on one H100 GPU.", "r²SCAN single point, 5 runs (spin-polarised): from 2.2 min (26 atoms, 600 k-points) to 5.0 min (78 atoms, 64 k-points, cell with vacuum) on 16 vCPUs (AMD EPYC), summing to 16 min.", "Together these used 9.1 vCPU-hours and 5 s of an H100.", "These runs were for 3 cuts of its faces together."]}}